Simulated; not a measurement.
{"formula": "Bi2TeSI2", "space_group": "Pm", "property": "electric field gradients and quadrupole couplings", "method": {"name": "r²SCAN+rVV10", "program": "dft", "known_error": "In our tests on 74 crystals, 83 quadrupole couplings of various elements lay typically 10% from the measured ones, and within 25% four times in five, though small ones can be far off."}, "notes": ["The gradients are for atoms at rest. Vzz is the tensor's principal value of largest size. A coupling is the size of eQVzz/h, for the isotope's tabulated quadrupole moment Q (Stone, IAEA, INDC(NDS)-0833, 2021, and for Bi arXiv:2503.19488). A site's number counts its element's sites in the structure's order. The gradients are calculated with harder PAW data than usual, which can change the gradients at elements other than Bi by about a tenth.", "Spin–orbit coupling is left out, which can move the gradients at and beside Bi, Te and I. In our tests it moved some heavy elements' by next to nothing, and Bi's in Bi₂Se₃ by over half.", "The remaining notes are on the crystal's structure and ground state.", "Without spin–orbit coupling, the gap in r²SCAN+rVV10 of a compound of Pb, Bi or Po can be far wider than the real one, as it is in PbTe and Bi₂Te₃.", "With spin–orbit coupling a gap in r²SCAN+rVV10 is usually too narrow, so it needn't be nearer the real one than the gap without."], "caution": "Some of these results are doubtful; see the notes after them.", "values": {"sites": {"Bi1": {"Vzz_1e21_V_per_m2": -26.8, "asymmetry": 0.22, "Vzz_axis": "towards a neighbouring Te", "isotope": "209Bi", "quadrupole_coupling_size_MHz": 274, "highest_NQR_line_MHz": 45.5}, "Bi2": {"Vzz_1e21_V_per_m2": 17.7, "asymmetry": 0.32, "Vzz_axis": "towards a neighbouring S", "isotope": "209Bi", "quadrupole_coupling_size_MHz": 181, "highest_NQR_line_MHz": 29.9}, "Te": {"Vzz_1e21_V_per_m2": -8.9, "asymmetry": 0.87}, "S": {"Vzz_1e21_V_per_m2": -4.05, "asymmetry": 0.57, "isotope": "33S", "quadrupole_coupling_size_MHz": 6.79, "highest_NQR_line_MHz": 3.58}, "I1": {"Vzz_1e21_V_per_m2": 9.01, "asymmetry": 0.82, "isotope": "127I", "quadrupole_coupling_size_MHz": 150, "highest_NQR_line_MHz": 40.8}, "I2": {"Vzz_1e21_V_per_m2": 8.8, "asymmetry": 0.05, "isotope": "127I", "quadrupole_coupling_size_MHz": 146, "highest_NQR_line_MHz": 43.9}}}, "structure": {"cell": {"a": 7.563, "b": 4.252, "c": 6.853, "beta": 90.43}, "sites": [["Bi", "1a", 0, 0, 0], ["Bi", "1b", 0.4404, 0.5, 0.0349], ["Te", "1a", 0.2915, 0, 0.3008], ["S", "1b", 0.1492, 0.5, 0.8062], ["I", "1a", 0.628, 0, 0.7397], ["I", "1b", 0.8126, 0.5, 0.2885]], "relaxed_in": "r²SCAN+rVV10", "starting_structure": "a calculated one from the Open Quantum Materials Database"}, "ground_state": {"method": "r²SCAN+rVV10", "program": "dft", "energy_above_hull_meV_per_atom": 30, "magnetic_order": "none"}, "notes_on_the_results": {"notes": ["By Löwdin's projections, Bi1's p orbital along the axis of Vzz holds 0.85 electrons, and the two across it 0.73 each on average; Bi2's p orbital along the axis of Vzz holds 0.74 electrons, and the two across it 0.84 each on average. These counts move charge from anions to cations, so they compare only between sites with like neighbours, and to about 0.03 electron. In our tests an imbalance of under 0.2 electron followed the gradient poorly.", "Where the asymmetry is near 1, Vzz's sign and axis say little."]}, "run_times": {"this_property": ["r²SCAN+rVV10 single point with electric field gradients (6 atoms, 168 k-points, 800 eV cutoff): 50 s on 4 vCPUs (Intel Xeon).", "r²SCAN+rVV10 single point (6 atoms, 168 k-points): 54 s on 4 vCPUs (AMD EPYC).", "Together these used 6.9 vCPU-minutes."]}}